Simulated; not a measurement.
{"material": "amorphous Nb₀.₉B₀.₁O₁.₇₅N₀.₄₄ on GaN", "family": "amorphous insulators on GaN and silicon carbide", "design": {"channel": "GaN", "host": "Nb", "guest": "B", "share": 0.1, "nitrogen": 0.2}, "what": "one periodic stack of amorphous Nb₀.₉B₀.₁O₁.₇₅N₀.₄₄ and GaN(0001), with two interfaces", "formula": "Ga120Nb31B3H18N136O67", "method": "Quenched from the melt with the learned potential PET-MAD, and partly relaxed in r²SCAN with the channel's inner planes held. The barriers use this stack's line-up, HSE06 edges for the channel, and dielectric-dependent PBE0 edges for the vibrating glass. The channel is two mirrored halves, whose backs are capped with hydrogen and face each other across a gap.", "check_against_measurements": {"summary": "Barriers for holes were compared with 18 photoemission values from three groups, mostly of simple oxides on GaN. A change of insulator within one group's values was 0.63 eV off, against 1.03 eV for predicting no change, but among the metal oxides alone it was hardly better than predicting no change. Barriers for electrons failed the same check (1.6 eV off, no better than no change), and oxynitrides, the interface's own dipole and the other properties are unchecked.", "properties": {"barrier for holes": {"bar": "missed, with an error in a change of 0.63 eV, where 0.5 was allowed and predicting no change gives 1.03", "least_change_taken_as_resolved": "0.65 eV"}}, "failed": {"barrier for electrons": "an error in a change of 1.63 eV, against a bar of 0.50 and 1.60 for predicting no change"}}, "known_limit": "Against 12 measured cases on GaN and SiC, ten of this method's conduction edges were within about 0.8 eV, as often high as low. MgO's was about 3 eV too low, and that of an oxide of Al and Ti 1.5 eV too high. So a change in the barrier for electrons between insulators was no better than predicting none.", "caveats": ["By our own rule, a cell is partly crystallised if its cations' strongest Bragg peak is over half a perfect crystal's. Glassy ones have 0.15 to 0.4 of it, and some lie between.", "The hybrid's gaps of these glasses can miss those of real films by about 2 eV either way. Silica's is 9.9 eV against a measured 8.9 (Afanas'ev and Stesmans, 2000), and MgO's barriers on GaN are 2.3 eV for holes and 0.1 for electrons, against a measured 1.2 and 2.8 (Supardan and colleagues, 2019)."], "quench_ps": 13.8, "partly_crystallised": false, "strongest_bragg_peak_of_the_cations": 0.323, "barriers_ev": {"electrons": 0.647, "holes": 0.187}, "r2scan_gap_at_one_k_point_ev": 2.239, "largest_force_left_ev_angstrom": 0.17, "structure_from_learned_potential": {"lattice_angstrom": [[9.567, 5.524, 0.0], [-9.567, 5.524, 0.0], [0.0, 0.0, 49.973]], "sites_fractional": [["Ga", 0.9989, 0.5013, 0.5601], ["Ga", 0.1668, 0.8357, 0.5603], ["Ga", 0.0002, 0.9994, 0.5601], ["Ga", 0.1689, 0.3329, 0.5627], ["Ga", 0.3358, 0.6677, 0.561], ["Ga", 0.3343, 0.1679, 0.5631], ["Ga", 0.5001, 0.5002, 0.5616], ["Ga", 0.6634, 0.8329, 0.56], ["Ga", 0.499, 0.999, 0.5611], ["Ga", 0.6664, 0.3327, 0.5602], ["Ga", 0.8337, 0.6704, 0.5585], ["Ga", 0.8357, 0.1649, 0.5621], ["N", 0.1667, 0.6672, 0.5486], ["N", 0.3334, 0.0025, 0.5485], ["N", 0.1675, 0.1666, 0.549], ["N", 0.3335, 0.4996, 0.5488], ["N", 0.4985, 0.8337, 0.5473], ["N", 0.5003, 0.3335, 0.5487], ["N", 0.6646, 0.666, 0.5484], ["N", 0.8331, 0.9988, 0.5478], ["N", 0.6692, 0.1666, 0.5494], ["N", 0.833, 0.5012, 0.5478], ["N", 0.0007, 0.8339, 0.5474], ["N", 0.0019, 0.3346, 0.55], ["Ga", 0.1671, 0.667, 0.5094], ["Ga", 0.3335, 0.0009, 0.5095], ["Ga", 0.1674, 0.1669, 0.5098], ["Ga", 0.3332, 0.4998, 0.5097], ["Ga", 0.4995, 0.8334, 0.5089], ["Ga", 0.4995, 0.333, 0.5096], ["Ga", 0.6656, 0.6663, 0.5091], ["Ga", 0.8334, 1.0, 0.5092], ["Ga", 0.6672, 0.1662, 0.5097], ["Ga", 0.8334, 0.4999, 0.5088], ["Ga", 0.0006, 0.8339, 0.5087], ["Ga", 0.0007, 0.3331, 0.5099], ["N", 0.0, 0.5, 0.4967], ["N", 0.1667, 0.8333, 0.4967], ["N", 0.0, 0.0, 0.4967], ["N", 0.1667, 0.3333, 0.4967], ["N", 0.3333, 0.6667, 0.4967], ["N", 0.3333, 0.1667, 0.4967], ["N", 0.5, 0.5, 0.4967], ["N", 0.6667, 0.8333, 0.4967], ["N", 0.5, 0.0, 0.4967], ["N", 0.6667, 0.3333, 0.4967], ["N", 0.8333, 0.6667, 0.4967], ["N", 0.8333, 0.1667, 0.4967], ["Ga", 0.0, 0.5, 0.4575], ["Ga", 0.1667, 0.8333, 0.4575], ["Ga", 0.0, 0.0, 0.4575], ["Ga", 0.1667, 0.3333, 0.4575], ["Ga", 0.3333, 0.6667, 0.4575], ["Ga", 0.3333, 0.1667, 0.4575], ["Ga", 0.5, 0.5, 0.4575], ["Ga", 0.6667, 0.8333, 0.4575], ["Ga", 0.5, 0.0, 0.4575], ["Ga", 0.6667, 0.3333, 0.4575], ["Ga", 0.8333, 0.6667, 0.4575], ["Ga", 0.8333, 0.1667, 0.4575], ["N", 0.1667, 0.6667, 0.4447], ["N", 0.3333, 1.0, 0.4447], ["N", 0.1667, 0.1667, 0.4447], ["N", 0.3333, 0.5, 0.4447], ["N", 0.5, 0.8333, 0.4447], ["N", 0.5, 0.3333, 0.4447], ["N", 0.6667, 0.6667, 0.4447], ["N", 0.8333, 1.0, 0.4447], ["N", 0.6667, 0.1667, 0.4447], ["N", 0.8333, 0.5, 0.4447], ["N", 0.0, 0.8333, 0.4447], ["N", 1.0, 0.3333, 0.4447], ["Ga", 0.1667, 0.6667, 0.4055], ["Ga", 0.3333, 1.0, 0.4055], ["Ga", 0.1667, 0.1667, 0.4055], ["Ga", 0.3333, 0.5, 0.4055], ["Ga", 0.5, 0.8333, 0.4055], ["Ga", 0.5, 0.3333, 0.4055], ["Ga", 0.6667, 0.6667, 0.4055], ["Ga", 0.8333, 1.0, 0.4055], ["Ga", 0.6667, 0.1667, 0.4055], ["Ga", 0.8333, 0.5, 0.4055], ["Ga", 0.0, 0.8333, 0.4055], ["Ga", 1.0, 0.3333, 0.4055], ["N", 0.0, 0.5, 0.3927], ["N", 0.1667, 0.8333, 0.3927], ["N", 0.0, 0.0, 0.3927], ["N", 0.1667, 0.3333, 0.3927], ["N", 0.3333, 0.6667, 0.3927], ["N", 0.3333, 0.1667, 0.3927], ["N", 0.5, 0.5, 0.3927], ["N", 0.6667, 0.8333, 0.3927], ["N", 0.5, 0.0, 0.3927], ["N", 0.6667, 0.3333, 0.3927], ["N", 0.8333, 0.6667, 0.3927], ["N", 0.8333, 0.1667, 0.3927], ["Ga", 0.0, 0.5, 0.3536], ["Ga", 0.1667, 0.8333, 0.3536], ["Ga", 0.0, 0.0, 0.3536], ["Ga", 0.1667, 0.3333, 0.3536], ["Ga", 0.3333, 0.6667, 0.3536], ["Ga", 0.3333, 0.1667, 0.3536], ["Ga", 0.5, 0.5, 0.3536], ["Ga", 0.6667, 0.8333, 0.3536], ["Ga", 0.5, 0.0, 0.3536], ["Ga", 0.6667, 0.3333, 0.3536], ["Ga", 0.8333, 0.6667, 0.3536], ["Ga", 0.8333, 0.1667, 0.3536], ["N", 0.1667, 0.6667, 0.3408], ["N", 0.3333, 1.0, 0.3408], ["N", 0.1667, 0.1667, 0.3408], ["N", 0.3333, 0.5, 0.3408], ["N", 0.5, 0.8333, 0.3408], ["N", 0.5, 0.3333, 0.3408], ["N", 0.6667, 0.6667, 0.3408], ["N", 0.8333, 1.0, 0.3408], ["N", 0.6667, 0.1667, 0.3408], ["N", 0.8333, 0.5, 0.3408], ["N", 0.0, 0.8333, 0.3408], ["N", 1.0, 0.3333, 0.3408], ["H", 0.3333, 1.0, 0.3203], ["H", 0.1667, 0.1667, 0.3203], ["H", 0.3333, 0.5, 0.3203], ["H", 0.5, 0.8333, 0.3203], ["H", 0.6667, 0.6667, 0.3203], ["H", 0.6667, 0.1667, 0.3203], ["H", 0.8333, 0.5, 0.3203], ["H", 0.0, 0.8333, 0.3203], ["H", 1.0, 0.3333, 0.3203], ["Ga", 0.0013, 0.5019, 0.0012], ["Ga", 0.1689, 0.8347, 0.0001], ["Ga", 0.0047, 0.0031, 0.0], ["Ga", 0.1696, 0.3358, 0.0006], ["Ga", 0.335, 0.6695, 0.9995], ["Ga", 0.3355, 0.1685, 0.9998], ["Ga", 0.5009, 0.5045, 0.9994], ["Ga", 0.6708, 0.8378, 0.0027], ["Ga", 0.5006, 0.9991, 0.9977], ["Ga", 0.6662, 0.3315, 0.9992], ["Ga", 0.8338, 0.6677, 0.0009], ["Ga", 0.8373, 0.1682, 0.0004], ["N", 0.1691, 0.669, 0.0131], ["N", 0.3359, 0.0013, 0.0123], ["N", 0.1708, 0.1696, 0.0132], ["N", 0.3345, 0.503, 0.0127], ["N", 0.5019, 0.8368, 0.0131], ["N", 0.5013, 0.3372, 0.0117], ["N", 0.6682, 0.668, 0.0132], ["N", 0.839, 0.003, 0.0134], ["N", 0.6676, 0.1647, 0.0118], ["N", 0.8306, 0.4978, 0.0128], ["N", 0.0023, 0.8353, 0.0129], ["N", 0.0023, 0.3362, 0.0131], ["Ga", 0.1675, 0.6673, 0.052], ["Ga", 0.3341, 0.0001, 0.0515], ["Ga", 0.1675, 0.167, 0.052], ["Ga", 0.3336, 0.5007, 0.0517], ["Ga", 0.4996, 0.8342, 0.0519], ["Ga", 0.5002, 0.334, 0.0514], ["Ga", 0.6667, 0.6663, 0.0522], ["Ga", 0.8347, 0.0007, 0.0523], ["Ga", 0.6663, 0.1658, 0.0513], ["Ga", 0.8325, 0.4992, 0.0519], ["Ga", 0.0007, 0.8339, 0.0519], ["Ga", 0.0005, 0.3338, 0.0521], ["N", 0.0, 0.5, 0.0648], ["N", 0.1667, 0.8333, 0.0648], ["N", 0.0, 0.0, 0.0648], ["N", 0.1667, 0.3333, 0.0648], ["N", 0.3333, 0.6667, 0.0648], ["N", 0.3333, 0.1667, 0.0648], ["N", 0.5, 0.5, 0.0648], ["N", 0.6667, 0.8333, 0.0648], ["N", 0.5, 0.0, 0.0648], ["N", 0.6667, 0.3333, 0.0648], ["N", 0.8333, 0.6667, 0.0648], ["N", 0.8333, 0.1667, 0.0648], ["Ga", 0.0, 0.5, 0.1039], ["Ga", 0.1667, 0.8333, 0.1039], ["Ga", 0.0, 0.0, 0.1039], ["Ga", 0.1667, 0.3333, 0.1039], ["Ga", 0.3333, 0.6667, 0.1039], ["Ga", 0.3333, 0.1667, 0.1039], ["Ga", 0.5, 0.5, 0.1039], ["Ga", 0.6667, 0.8333, 0.1039], ["Ga", 0.5, 0.0, 0.1039], ["Ga", 0.6667, 0.3333, 0.1039], ["Ga", 0.8333, 0.6667, 0.1039], ["Ga", 0.8333, 0.1667, 0.1039], ["N", 0.1667, 0.6667, 0.1168], ["N", 0.3333, 1.0, 0.1168], ["N", 0.1667, 0.1667, 0.1168], ["N", 0.3333, 0.5, 0.1168], ["N", 0.5, 0.8333, 0.1168], ["N", 0.5, 0.3333, 0.1168], ["N", 0.6667, 0.6667, 0.1168], ["N", 0.8333, 1.0, 0.1168], ["N", 0.6667, 0.1667, 0.1168], ["N", 0.8333, 0.5, 0.1168], ["N", 0.0, 0.8333, 0.1168], ["N", 1.0, 0.3333, 0.1168], ["Ga", 0.1667, 0.6667, 0.1559], ["Ga", 0.3333, 1.0, 0.1559], ["Ga", 0.1667, 0.1667, 0.1559], ["Ga", 0.3333, 0.5, 0.1559], ["Ga", 0.5, 0.8333, 0.1559], ["Ga", 0.5, 0.3333, 0.1559], ["Ga", 0.6667, 0.6667, 0.1559], ["Ga", 0.8333, 1.0, 0.1559], ["Ga", 0.6667, 0.1667, 0.1559], ["Ga", 0.8333, 0.5, 0.1559], ["Ga", 0.0, 0.8333, 0.1559], ["Ga", 1.0, 0.3333, 0.1559], ["N", 0.0, 0.5, 0.1687], ["N", 0.1667, 0.8333, 0.1687], ["N", 0.0, 0.0, 0.1687], ["N", 0.1667, 0.3333, 0.1687], ["N", 0.3333, 0.6667, 0.1687], ["N", 0.3333, 0.1667, 0.1687], ["N", 0.5, 0.5, 0.1687], ["N", 0.6667, 0.8333, 0.1687], ["N", 0.5, 0.0, 0.1687], ["N", 0.6667, 0.3333, 0.1687], ["N", 0.8333, 0.6667, 0.1687], ["N", 0.8333, 0.1667, 0.1687], ["Ga", 0.0, 0.5, 0.2079], ["Ga", 0.1667, 0.8333, 0.2079], ["Ga", 0.0, 0.0, 0.2079], ["Ga", 0.1667, 0.3333, 0.2079], ["Ga", 0.3333, 0.6667, 0.2079], ["Ga", 0.3333, 0.1667, 0.2079], ["Ga", 0.5, 0.5, 0.2079], ["Ga", 0.6667, 0.8333, 0.2079], ["Ga", 0.5, 0.0, 0.2079], ["Ga", 0.6667, 0.3333, 0.2079], ["Ga", 0.8333, 0.6667, 0.2079], ["Ga", 0.8333, 0.1667, 0.2079], ["N", 0.1667, 0.6667, 0.2207], ["N", 0.3333, 1.0, 0.2207], ["N", 0.1667, 0.1667, 0.2207], ["N", 0.3333, 0.5, 0.2207], ["N", 0.5, 0.8333, 0.2207], ["N", 0.5, 0.3333, 0.2207], ["N", 0.6667, 0.6667, 0.2207], ["N", 0.8333, 1.0, 0.2207], ["N", 0.6667, 0.1667, 0.2207], ["N", 0.8333, 0.5, 0.2207], ["N", 0.0, 0.8333, 0.2207], ["N", 1.0, 0.3333, 0.2207], ["H", 0.3333, 1.0, 0.2411], ["H", 0.1667, 0.1667, 0.2411], ["H", 0.3333, 0.5, 0.2411], ["H", 0.5, 0.8333, 0.2411], ["H", 0.6667, 0.6667, 0.2411], ["H", 0.6667, 0.1667, 0.2411], ["H", 0.8333, 0.5, 0.2411], ["H", 0.0, 0.8333, 0.2411], ["H", 1.0, 0.3333, 0.2411], ["Nb", 0.3162, 0.5711, 0.6693], ["O", 0.9524, 0.6445, 0.7517], ["O", 0.035, 0.0287, 0.9633], ["N", 0.65, 0.8413, 0.5978], ["Nb", 0.055, 0.449, 0.7916], ["Nb", 0.7251, 0.5026, 0.6858], ["O", 0.5039, 0.546, 0.9631], ["O", 0.0141, 0.8487, 0.9222], ["Nb", 0.3614, 0.9234, 0.7563], ["N", 0.4845, 0.99, 0.5988], ["N", 0.6351, 0.4569, 0.7977], ["O", 0.5543, 0.4555, 0.7055], ["O", 0.493, 0.4861, 0.5992], ["N", 0.4317, 0.542, 0.7553], ["B", 0.8321, 0.9362, 0.7338], ["O", 0.2893, 0.4171, 0.6512], ["O", 0.22, 0.9654, 0.7436], ["O", 0.5627, 0.2736, 0.8515], ["N", 0.3342, 0.678, 0.599], ["Nb", 0.7847, 0.5066, 0.7715], ["O", 0.1575, 0.6717, 0.9193], ["O", 0.155, 0.1493, 0.9199], ["O", 0.9274, 0.8896, 0.7359], ["O", 0.8739, 0.0362, 0.9179], ["O", 0.8944, 0.5492, 0.9144], ["O", 0.3287, 0.9973, 0.922], ["N", 0.6685, 0.5095, 0.8745], ["Nb", 0.077, 0.2212, 0.7459], ["N", 0.3534, 0.1823, 0.6013], ["Nb", 0.2654, 0.4458, 0.852], ["Nb", 0.0163, 0.1992, 0.9418], ["O", 0.1797, 0.5709, 0.7672], ["O", 0.979, 0.9677, 0.5969], ["N", 0.3601, 0.701, 0.9621], ["O", 0.7007, 0.3668, 0.5971], ["O", 0.9101, 0.4913, 0.7971], ["O", 0.1527, 0.8343, 0.5978], ["Nb", 0.5378, 0.7065, 0.945], ["O", 0.3318, 0.8819, 0.7895], ["N", 0.6682, 0.716, 0.9153], ["O", 0.17, 0.1379, 0.7278], ["O", 0.1627, 0.832, 0.962], ["O", 0.1568, 0.456, 0.821], ["O", 0.8867, 0.0775, 0.7354], ["Nb", 0.6503, 0.327, 0.8841], ["B", 0.5614, 0.2348, 0.7552], ["O", 0.1531, 0.5213, 0.8719], ["N", 0.7738, 0.6871, 0.7005], ["B", 0.2411, 0.0679, 0.7256], ["O", 0.7019, 0.3397, 0.7526], ["O", 0.3653, 0.7766, 0.7382], ["O", 0.462, 0.2707, 0.7609], ["N", 0.4795, 0.0902, 0.6514], ["O", 0.8617, 0.144, 0.5982], ["O", 0.0005, 0.5307, 0.965], ["Nb", 0.603, 0.6327, 0.7245], ["O", 0.6386, 0.2936, 0.9628], ["Nb", 0.1781, 0.6652, 0.6172], ["Nb", 0.4984, 0.848, 0.6205], ["Nb", 0.3522, 0.3442, 0.6186], ["N", 0.1471, 0.3833, 0.7271], ["Nb", 0.9846, 0.66, 0.9441], ["O", 0.208, 0.6126, 0.6987], ["O", 0.3108, 0.835, 0.6364], ["O", 0.7268, 0.5049, 0.6473], ["O", 0.8367, 0.6728, 0.5971], ["O", 0.9923, 0.5255, 0.5986], ["O", 0.6934, 0.836, 0.7302], ["O", 0.6706, 0.8446, 0.9654], ["N", 0.3943, 0.4145, 0.8207], ["Nb", 0.3652, 0.0322, 0.6218], ["Nb", 0.2929, 0.5726, 0.7359], ["O", 0.8279, 0.8342, 0.8744], ["Nb", 0.6356, 0.6561, 0.8754], ["Nb", 0.8052, 0.9782, 0.6174], ["Nb", 0.8237, 0.5226, 0.6155], ["O", 0.5124, 0.2982, 0.9115], ["O", 0.4333, 0.5634, 0.8728], ["Nb", 0.0774, 0.6506, 0.6795], ["O", 0.3376, 0.1028, 0.7053], ["N", 0.1556, 0.567, 0.6492], ["Nb", 0.857, 0.8684, 0.9104], ["O", 0.1866, 0.2808, 0.8643], ["O", 0.8728, 0.17, 0.9642], ["O", 0.2245, 0.276, 0.7752], ["O", 0.3348, 0.1515, 0.9625], ["O", 0.9994, 0.6868, 0.64], ["N", 0.1018, 0.8129, 0.6957], ["O", 0.85, 0.3809, 0.8771], ["Nb", 0.3347, 0.812, 0.9364], ["O", 0.1991, 0.3256, 0.5991], ["O", 0.0194, 0.3412, 0.9175], ["Nb", 0.5748, 0.4542, 0.8327], ["Nb", 0.4132, 0.3957, 0.78], ["O", 0.4289, 0.3065, 0.6529], ["Nb", 0.4651, 0.2024, 0.6773], ["Nb", 0.0187, 0.867, 0.6256], ["O", 0.46, 0.7153, 0.6518], ["Nb", 0.5268, 0.1706, 0.9364], ["O", 0.6486, 0.2981, 0.6891], ["O", 0.6728, 0.9757, 0.6406], ["O", 0.5306, 0.102, 0.7515], ["O", 0.8498, 0.6736, 0.9641], ["O", 0.4807, 0.9954, 0.96], ["O", 0.4674, 0.8015, 0.9165], ["Nb", 0.0167, 0.4796, 0.8975], ["O", 0.16, 0.3217, 0.9638], ["O", 0.1774, 0.9966, 0.6409], ["N", 0.9075, 0.542, 0.6976], ["O", 0.8807, 0.8882, 0.6427], ["Nb", 0.1846, 0.0282, 0.9389], ["O", 0.9841, 0.2792, 0.7754], ["O", 0.6432, 0.6522, 0.8365], ["Nb", 0.9492, 0.7448, 0.7207], ["O", 0.7016, 0.6035, 0.7528], ["O", 0.6485, 0.1775, 0.9105], ["O", 0.4305, 0.6088, 0.7045]]}, "structure_after_r2scan": {"lattice_angstrom": [[9.567, 5.524, 0.0], [-9.567, 5.524, 0.0], [0.0, 0.0, 49.973]], "sites_fractional": [["Ga", 0.9998, 0.4996, 0.5602], ["Ga", 0.1646, 0.8323, 0.5605], ["Ga", 0.999, 0.997, 0.5604], ["Ga", 0.1697, 0.3318, 0.5626], ["Ga", 0.3381, 0.6689, 0.5618], ["Ga", 0.3335, 0.1644, 0.563], ["Ga", 0.5006, 0.4978, 0.5617], ["Ga", 0.662, 0.8332, 0.5614], ["Ga", 0.4977, 0.0002, 0.5638], ["Ga", 0.6667, 0.3309, 0.5598], ["Ga", 0.8331, 0.6683, 0.5594], ["Ga", 0.8368, 0.1633, 0.5623], ["N", 0.1675, 0.6655, 0.5486], ["N", 0.3326, 0.999, 0.5489], ["N", 0.1665, 0.1648, 0.5491], ["N", 0.3348, 0.4999, 0.5491], ["N", 0.4992, 0.8367, 0.5482], ["N", 0.5005, 0.3316, 0.5485], ["N", 0.6649, 0.6665, 0.5491], ["N", 0.8323, 0.9966, 0.548], ["N", 0.6689, 0.1641, 0.5497], ["N", 0.8339, 0.5008, 0.5478], ["N", 0.999, 0.8316, 0.5474], ["N", 0.0026, 0.3331, 0.5498], ["Ga", 0.1674, 0.6669, 0.5096], ["Ga", 0.334, 0.0004, 0.5099], ["Ga", 0.1672, 0.1667, 0.5099], ["Ga", 0.3334, 0.5002, 0.5099], ["Ga", 0.4998, 0.8344, 0.5096], ["Ga", 0.4995, 0.333, 0.5096], ["Ga", 0.6659, 0.6669, 0.5096], ["Ga", 0.833, 0.9995, 0.5094], ["Ga", 0.6666, 0.1652, 0.5101], ["Ga", 0.8336, 0.5002, 0.5089], ["Ga", 0.0003, 0.8336, 0.5088], ["Ga", 0.0006, 0.3329, 0.51], ["N", 0.0, 0.5, 0.4967], ["N", 0.1667, 0.8333, 0.4967], ["N", 0.0, 0.0, 0.4967], ["N", 0.1667, 0.3333, 0.4967], ["N", 0.3333, 0.6667, 0.4967], ["N", 0.3333, 0.1667, 0.4967], ["N", 0.5, 0.5, 0.4967], ["N", 0.6667, 0.8333, 0.4967], ["N", 0.5, 0.0, 0.4967], ["N", 0.6667, 0.3333, 0.4967], ["N", 0.8333, 0.6667, 0.4967], ["N", 0.8333, 0.1667, 0.4967], ["Ga", 0.0, 0.5, 0.4575], ["Ga", 0.1667, 0.8333, 0.4575], ["Ga", 0.0, 0.0, 0.4575], ["Ga", 0.1667, 0.3333, 0.4575], ["Ga", 0.3333, 0.6667, 0.4575], ["Ga", 0.3333, 0.1667, 0.4575], ["Ga", 0.5, 0.5, 0.4575], ["Ga", 0.6667, 0.8333, 0.4575], ["Ga", 0.5, 0.0, 0.4575], ["Ga", 0.6667, 0.3333, 0.4575], ["Ga", 0.8333, 0.6667, 0.4575], ["Ga", 0.8333, 0.1667, 0.4575], ["N", 0.1667, 0.6667, 0.4447], ["N", 0.3333, 1.0, 0.4447], ["N", 0.1667, 0.1667, 0.4447], ["N", 0.3333, 0.5, 0.4447], ["N", 0.5, 0.8333, 0.4447], ["N", 0.5, 0.3333, 0.4447], ["N", 0.6667, 0.6667, 0.4447], ["N", 0.8333, 1.0, 0.4447], ["N", 0.6667, 0.1667, 0.4447], ["N", 0.8333, 0.5, 0.4447], ["N", 0.0, 0.8333, 0.4447], ["N", 1.0, 0.3333, 0.4447], ["Ga", 0.1667, 0.6667, 0.4055], ["Ga", 0.3333, 1.0, 0.4055], ["Ga", 0.1667, 0.1667, 0.4055], ["Ga", 0.3333, 0.5, 0.4055], ["Ga", 0.5, 0.8333, 0.4055], ["Ga", 0.5, 0.3333, 0.4055], ["Ga", 0.6667, 0.6667, 0.4055], ["Ga", 0.8333, 1.0, 0.4055], ["Ga", 0.6667, 0.1667, 0.4055], ["Ga", 0.8333, 0.5, 0.4055], ["Ga", 0.0, 0.8333, 0.4055], ["Ga", 1.0, 0.3333, 0.4055], ["N", 0.0, 0.5, 0.3927], ["N", 0.1667, 0.8333, 0.3927], ["N", 0.0, 0.0, 0.3927], ["N", 0.1667, 0.3333, 0.3927], ["N", 0.3333, 0.6667, 0.3927], ["N", 0.3333, 0.1667, 0.3927], ["N", 0.5, 0.5, 0.3927], ["N", 0.6667, 0.8333, 0.3927], ["N", 0.5, 0.0, 0.3927], ["N", 0.6667, 0.3333, 0.3927], ["N", 0.8333, 0.6667, 0.3927], ["N", 0.8333, 0.1667, 0.3927], ["Ga", 0.0, 0.5, 0.3536], ["Ga", 0.1667, 0.8333, 0.3536], ["Ga", 0.0, 0.0, 0.3536], ["Ga", 0.1667, 0.3333, 0.3536], ["Ga", 0.3333, 0.6667, 0.3536], ["Ga", 0.3333, 0.1667, 0.3536], ["Ga", 0.5, 0.5, 0.3536], ["Ga", 0.6667, 0.8333, 0.3536], ["Ga", 0.5, 0.0, 0.3536], ["Ga", 0.6667, 0.3333, 0.3536], ["Ga", 0.8333, 0.6667, 0.3536], ["Ga", 0.8333, 0.1667, 0.3536], ["N", 0.1667, 0.6667, 0.3408], ["N", 0.3333, 1.0, 0.3408], ["N", 0.1667, 0.1667, 0.3408], ["N", 0.3333, 0.5, 0.3408], ["N", 0.5, 0.8333, 0.3408], ["N", 0.5, 0.3333, 0.3408], ["N", 0.6667, 0.6667, 0.3408], ["N", 0.8333, 1.0, 0.3408], ["N", 0.6667, 0.1667, 0.3408], ["N", 0.8333, 0.5, 0.3408], ["N", 0.0, 0.8333, 0.3408], ["N", 1.0, 0.3333, 0.3408], ["H", 0.3333, 1.0, 0.3203], ["H", 0.1667, 0.1667, 0.3203], ["H", 0.3333, 0.5, 0.3203], ["H", 0.5, 0.8333, 0.3203], ["H", 0.6667, 0.6667, 0.3203], ["H", 0.6667, 0.1667, 0.3203], ["H", 0.8333, 0.5, 0.3203], ["H", 0.0, 0.8333, 0.3203], ["H", 1.0, 0.3333, 0.3203], ["Ga", 0.9991, 0.5017, 0.0013], ["Ga", 0.1664, 0.8337, 0.9999], ["Ga", 0.0026, 0.002, 0.0002], ["Ga", 0.1672, 0.3345, 0.0004], ["Ga", 0.3333, 0.669, 0.9995], ["Ga", 0.3329, 0.1674, 0.9997], ["Ga", 0.4989, 0.5043, 0.9991], ["Ga", 0.6682, 0.8367, 0.0023], ["Ga", 0.498, 0.9981, 0.9978], ["Ga", 0.6638, 0.3306, 0.9993], ["Ga", 0.8316, 0.6669, 0.0011], ["Ga", 0.8354, 0.1675, 0.0004], ["N", 0.1674, 0.6687, 0.0131], ["N", 0.3338, 0.0005, 0.0124], ["N", 0.1687, 0.1687, 0.0133], ["N", 0.3325, 0.502, 0.0126], ["N", 0.5002, 0.8362, 0.0131], ["N", 0.4991, 0.3366, 0.0117], ["N", 0.666, 0.6676, 0.0132], ["N", 0.8367, 0.0018, 0.0133], ["N", 0.6657, 0.164, 0.0119], ["N", 0.8284, 0.4971, 0.0129], ["N", 0.0004, 0.8343, 0.013], ["N", 0.0006, 0.3359, 0.013], ["Ga", 0.1673, 0.6674, 0.0519], ["Ga", 0.3337, 0.9999, 0.0515], ["Ga", 0.1673, 0.167, 0.0519], ["Ga", 0.3333, 0.5005, 0.0516], ["Ga", 0.4994, 0.8342, 0.0518], ["Ga", 0.4998, 0.3341, 0.0513], ["Ga", 0.6663, 0.6663, 0.0521], ["Ga", 0.8343, 0.0005, 0.0522], ["Ga", 0.666, 0.1656, 0.0513], ["Ga", 0.8322, 0.4992, 0.0519], ["Ga", 0.0005, 0.8338, 0.0519], ["Ga", 0.0003, 0.3337, 0.052], ["N", 0.0, 0.5, 0.0648], ["N", 0.1667, 0.8333, 0.0648], ["N", 0.0, 0.0, 0.0648], ["N", 0.1667, 0.3333, 0.0648], ["N", 0.3333, 0.6667, 0.0648], ["N", 0.3333, 0.1667, 0.0648], ["N", 0.5, 0.5, 0.0648], ["N", 0.6667, 0.8333, 0.0648], ["N", 0.5, 0.0, 0.0648], ["N", 0.6667, 0.3333, 0.0648], ["N", 0.8333, 0.6667, 0.0648], ["N", 0.8333, 0.1667, 0.0648], ["Ga", 0.0, 0.5, 0.1039], ["Ga", 0.1667, 0.8333, 0.1039], ["Ga", 0.0, 0.0, 0.1039], ["Ga", 0.1667, 0.3333, 0.1039], ["Ga", 0.3333, 0.6667, 0.1039], ["Ga", 0.3333, 0.1667, 0.1039], ["Ga", 0.5, 0.5, 0.1039], ["Ga", 0.6667, 0.8333, 0.1039], ["Ga", 0.5, 0.0, 0.1039], ["Ga", 0.6667, 0.3333, 0.1039], ["Ga", 0.8333, 0.6667, 0.1039], ["Ga", 0.8333, 0.1667, 0.1039], ["N", 0.1667, 0.6667, 0.1168], ["N", 0.3333, 1.0, 0.1168], ["N", 0.1667, 0.1667, 0.1168], ["N", 0.3333, 0.5, 0.1168], ["N", 0.5, 0.8333, 0.1168], ["N", 0.5, 0.3333, 0.1168], ["N", 0.6667, 0.6667, 0.1168], ["N", 0.8333, 1.0, 0.1168], ["N", 0.6667, 0.1667, 0.1168], ["N", 0.8333, 0.5, 0.1168], ["N", 0.0, 0.8333, 0.1168], ["N", 1.0, 0.3333, 0.1168], ["Ga", 0.1667, 0.6667, 0.1559], ["Ga", 0.3333, 1.0, 0.1559], ["Ga", 0.1667, 0.1667, 0.1559], ["Ga", 0.3333, 0.5, 0.1559], ["Ga", 0.5, 0.8333, 0.1559], ["Ga", 0.5, 0.3333, 0.1559], ["Ga", 0.6667, 0.6667, 0.1559], ["Ga", 0.8333, 1.0, 0.1559], ["Ga", 0.6667, 0.1667, 0.1559], ["Ga", 0.8333, 0.5, 0.1559], ["Ga", 0.0, 0.8333, 0.1559], ["Ga", 1.0, 0.3333, 0.1559], ["N", 0.0, 0.5, 0.1687], ["N", 0.1667, 0.8333, 0.1687], ["N", 0.0, 0.0, 0.1687], ["N", 0.1667, 0.3333, 0.1687], ["N", 0.3333, 0.6667, 0.1687], ["N", 0.3333, 0.1667, 0.1687], ["N", 0.5, 0.5, 0.1687], ["N", 0.6667, 0.8333, 0.1687], ["N", 0.5, 0.0, 0.1687], ["N", 0.6667, 0.3333, 0.1687], ["N", 0.8333, 0.6667, 0.1687], ["N", 0.8333, 0.1667, 0.1687], ["Ga", 0.0, 0.5, 0.2079], ["Ga", 0.1667, 0.8333, 0.2079], ["Ga", 0.0, 0.0, 0.2079], ["Ga", 0.1667, 0.3333, 0.2079], ["Ga", 0.3333, 0.6667, 0.2079], ["Ga", 0.3333, 0.1667, 0.2079], ["Ga", 0.5, 0.5, 0.2079], ["Ga", 0.6667, 0.8333, 0.2079], ["Ga", 0.5, 0.0, 0.2079], ["Ga", 0.6667, 0.3333, 0.2079], ["Ga", 0.8333, 0.6667, 0.2079], ["Ga", 0.8333, 0.1667, 0.2079], ["N", 0.1667, 0.6667, 0.2207], ["N", 0.3333, 1.0, 0.2207], ["N", 0.1667, 0.1667, 0.2207], ["N", 0.3333, 0.5, 0.2207], ["N", 0.5, 0.8333, 0.2207], ["N", 0.5, 0.3333, 0.2207], ["N", 0.6667, 0.6667, 0.2207], ["N", 0.8333, 1.0, 0.2207], ["N", 0.6667, 0.1667, 0.2207], ["N", 0.8333, 0.5, 0.2207], ["N", 0.0, 0.8333, 0.2207], ["N", 1.0, 0.3333, 0.2207], ["H", 0.3333, 1.0, 0.2411], ["H", 0.1667, 0.1667, 0.2411], ["H", 0.3333, 0.5, 0.2411], ["H", 0.5, 0.8333, 0.2411], ["H", 0.6667, 0.6667, 0.2411], ["H", 0.6667, 0.1667, 0.2411], ["H", 0.8333, 0.5, 0.2411], ["H", 0.0, 0.8333, 0.2411], ["H", 1.0, 0.3333, 0.2411], ["Nb", 0.3286, 0.5716, 0.6692], ["O", 0.9381, 0.6004, 0.7519], ["O", 0.0289, 0.0233, 0.9635], ["N", 0.646, 0.8471, 0.5991], ["Nb", 0.0342, 0.388, 0.7931], ["Nb", 0.7236, 0.4668, 0.6853], ["O", 0.5001, 0.5456, 0.9629], ["O", 0.0053, 0.844, 0.9223], ["Nb", 0.3232, 0.8713, 0.7611], ["N", 0.4842, 0.0051, 0.602], ["N", 0.6384, 0.4362, 0.7998], ["O", 0.5378, 0.4129, 0.7013], ["O", 0.4974, 0.4797, 0.5989], ["N", 0.4158, 0.498, 0.7541], ["B", 0.8142, 0.8891, 0.7331], ["O", 0.336, 0.4286, 0.6514], ["O", 0.1988, 0.9305, 0.7467], ["O", 0.5546, 0.2636, 0.8525], ["N", 0.3425, 0.6882, 0.5994], ["Nb", 0.7698, 0.4608, 0.7723], ["O", 0.1484, 0.6677, 0.9191], ["O", 0.1467, 0.1435, 0.92], ["O", 0.9105, 0.8458, 0.7366], ["O", 0.8671, 0.0334, 0.9182], ["O", 0.8858, 0.5448, 0.9147], ["O", 0.3213, 0.9914, 0.9224], ["N", 0.656, 0.503, 0.8755], ["Nb", 0.0506, 0.1789, 0.7455], ["N", 0.3478, 0.1763, 0.6005], ["Nb", 0.26, 0.4376, 0.8533], ["Nb", 0.0102, 0.1959, 0.9416], ["O", 0.175, 0.5113, 0.7715], ["O", 0.9737, 0.9577, 0.5968], ["N", 0.3528, 0.6974, 0.9621], ["O", 0.7026, 0.3585, 0.5964], ["O", 0.8993, 0.4431, 0.7964], ["O", 0.1357, 0.8163, 0.5972], ["Nb", 0.5314, 0.704, 0.9444], ["O", 0.2697, 0.814, 0.7929], ["N", 0.6618, 0.718, 0.914], ["O", 0.1564, 0.1047, 0.7286], ["O", 0.1559, 0.8293, 0.9621], ["O", 0.1164, 0.3843, 0.8247], ["O", 0.8665, 0.0305, 0.7334], ["Nb", 0.6429, 0.3241, 0.8848], ["B", 0.5329, 0.1838, 0.7618], ["O", 0.1458, 0.5111, 0.8722], ["N", 0.7619, 0.6434, 0.7011], ["B", 0.2294, 0.0362, 0.7286], ["O", 0.6727, 0.2828, 0.7572], ["O", 0.3282, 0.7269, 0.7419], ["O", 0.4386, 0.2282, 0.7662], ["N", 0.47, 0.0495, 0.6586], ["O", 0.868, 0.1425, 0.5979], ["O", 0.9951, 0.5306, 0.9653], ["Nb", 0.585, 0.5847, 0.7241], ["O", 0.6323, 0.2904, 0.9632], ["Nb", 0.182, 0.6629, 0.6171], ["Nb", 0.5021, 0.8694, 0.6237], ["Nb", 0.3526, 0.3386, 0.6179], ["N", 0.1177, 0.3439, 0.7273], ["Nb", 0.9763, 0.6571, 0.9441], ["O", 0.2048, 0.5828, 0.6987], ["O", 0.3007, 0.8344, 0.6357], ["O", 0.7195, 0.4725, 0.6469], ["O", 0.8343, 0.6613, 0.598], ["O", 0.9956, 0.517, 0.5984], ["O", 0.6755, 0.7862, 0.73], ["O", 0.6624, 0.8407, 0.9651], ["N", 0.3864, 0.4002, 0.8204], ["Nb", 0.3619, 0.0458, 0.6279], ["Nb", 0.27, 0.5287, 0.7361], ["O", 0.8234, 0.8347, 0.873], ["Nb", 0.6328, 0.6581, 0.8731], ["Nb", 0.8062, 0.9771, 0.6178], ["Nb", 0.8259, 0.5095, 0.6156], ["O", 0.5009, 0.2888, 0.9121], ["O", 0.4337, 0.5807, 0.8697], ["Nb", 0.076, 0.6259, 0.6796], ["O", 0.3388, 0.0763, 0.7107], ["N", 0.1668, 0.5601, 0.6488], ["Nb", 0.8502, 0.8664, 0.9092], ["O", 0.2165, 0.29, 0.8706], ["O", 0.8679, 0.1675, 0.9643], ["O", 0.196, 0.2387, 0.7763], ["O", 0.3269, 0.147, 0.9627], ["O", 0.9918, 0.6696, 0.6406], ["N", 0.0991, 0.7808, 0.6982], ["O", 0.8426, 0.3766, 0.8778], ["Nb", 0.3264, 0.8075, 0.9361], ["O", 0.2034, 0.3295, 0.5991], ["O", 0.0132, 0.3397, 0.9182], ["Nb", 0.5678, 0.4409, 0.8332], ["Nb", 0.3837, 0.356, 0.7808], ["O", 0.3931, 0.2301, 0.6499], ["Nb", 0.4569, 0.1744, 0.6814], ["Nb", 0.0067, 0.847, 0.6247], ["O", 0.4627, 0.7373, 0.6557], ["Nb", 0.521, 0.1662, 0.937], ["O", 0.6458, 0.2657, 0.6907], ["O", 0.6836, 0.9891, 0.6415], ["O", 0.4961, 0.0476, 0.7616], ["O", 0.8428, 0.6707, 0.9644], ["O", 0.4742, 0.9918, 0.9604], ["O", 0.4597, 0.7995, 0.9162], ["Nb", 0.0103, 0.4764, 0.8975], ["O", 0.1545, 0.3161, 0.9638], ["O", 0.1648, 0.9763, 0.6412], ["N", 0.9071, 0.5091, 0.697], ["O", 0.8709, 0.8705, 0.6417], ["Nb", 0.1769, 0.023, 0.939], ["O", 0.9518, 0.2201, 0.7753], ["O", 0.642, 0.6418, 0.8349], ["Nb", 0.9377, 0.703, 0.7214], ["O", 0.6795, 0.5435, 0.751], ["O", 0.645, 0.1763, 0.9113], ["O", 0.4175, 0.5726, 0.7051]]}, "definitions": "The barrier for holes is the channel's valence edge less the insulator's, and that for electrons is the insulator's conduction edge less the channel's. By our own rule, the glass's valence edge passes over one filled level for every 20 anions, which in oxides usually puts it 0.2 to 0.7 eV under the highest, and with nitrogen can put it further. Its conduction edge passes over up to as many empty levels that are spread over fewer than ten atoms.", "run_times": ["r²SCAN and HSE06 on the channel's crystal (4 atoms): 11 s on 16 vCPUs (Intel Xeon).", "melt, quench and vibrations of the glass with PET-MAD, 6 runs (102 atoms): 1,749 to 2,222 s each on 4 vCPUs (AMD EPYC).", "r²SCAN relaxation of the glass in the DFT code, 6 runs (102 atoms): 201 to 1,009 s each on 16 vCPUs (Intel Xeon).", "levels of the glass in the DFT code, once with HSE06 and twice with dielectric-dependent PBE0, 6 runs (102 atoms): 433 to 757 s each on 16 vCPUs (Intel Xeon).", "melt and quench of the insulator on the channel with PET-MAD, 10 runs (285 atoms): 523 to 1,616 s each on 16 vCPUs (AMD EPYC, Intel Xeon).", "r²SCAN relaxation of the stack in the DFT code, 10 runs (375 atoms): 685 to 2,504 s each on 16 vCPUs (Intel Xeon)."]}